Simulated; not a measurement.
{"formula": "LaMgAg4In2", "space_group": "R-3m", "property": "optical response and colour of a metal", "method": {"name": "r²SCAN", "program": "dft", "known_error": "In our tests on 21 metals, its reflectance near 633 nm missed the measured one by 4 percentage points in the median, but by 19 to 28 in copper, TiN and AuAl₂, and in an earlier test by 38 in VN."}, "notes": ["The spectrum is that of independent particles, without local fields or spin–orbit coupling. The free electrons' damping isn't calculated, but taken as 0.1 eV. The transitions between bands are smeared by 0.1 eV, and their lifetimes, which would smooth peaks and dips, are left out.", "A reflectance is a flat surface's at normal incidence, and the colour is that of its mirror reflection in daylight. They and ε are means over polarisations. The film is free-standing and has that mean ε, and the sunlight is AM1.5G. The sphere is far smaller than the wavelength, and a value for a range is a mean over photon energy. The dip is the lowest clear local minimum from 390 to 750 nm, and its place is only rough.", "r²SCAN puts the filled d bands of Ag too high, so any transitions from them begin too low, in a true metal by some tenths of an eV. r²SCAN misplaces the f levels of La, so the transitions from or to them are unreliable.", "The lowest plasmon is taken as the first energy at which ε₁ rises through zero with an ε₂ under 2, or under 5 if that zero is sharp. The strongest peak of energy loss can lie far higher. Over 8 eV ε₁ often grazes zero, so the plasmon can be many eV wide, and another zero could have counted. Its energy hasn't been tested against measurement."], "structure": {"cell": {"a": 4.715, "c": 27.019}, "sites": [["La", "3a", 0, 0, 0], ["Mg", "3b", 0, 0, 0.5], ["Ag", "6c", 0, 0, 0.1348], ["Ag", "6c", 0, 0, 0.3988], ["In", "6c", 0, 0, 0.246]], "relaxed_in": "r²SCAN", "starting_structure": "a calculated one from the Alexandria database"}, "values": {"unscreened_plasma_energy_of_free_electrons_eV": 5.06, "least_unscreened_plasma_energy_over_polarisations_eV": 4.46, "polarisation_of_plasmon_and_onset": "across c", "lowest_plasmon_eV": 10.76, "interband_onset_eV": null, "reflectance_percent": {"450 nm": 52, "550 nm": 53, "633 nm": 59, "650 nm": 60}, "permittivity_at_633_nm": {"ε1": -6.8, "ε2": 13}, "dip_in_reflectance": {"wavelength_nm": 520, "reflectance_percent": 51}, "interband_ε2": {"0.5 eV": 85, "0.75 eV": 57, "1 eV": 28, "1.25 eV": 29, "1.5 eV": 20, "2 eV": 13, "3 eV": 12, "5 eV": 4.7}, "plasmonic_quality_−ε1/ε2_at_633_nm": 0.51, "colour_CIELAB": {"L*": 78, "a*": 4, "b*": 2, "C*": 4}, "sunlight_absorbed_by_an_opaque_piece_percent": 34, "daylight_through_a_10_nm_film_percent": 34, "width_of_hyperbolic_range_eV": 0.0, "absorption_of_a_small_sphere_in_water_um2_per_um3": {"400 to 700 nm": 21, "700 to 1350 nm": 4.6}, "mean_interband_ε2_from_800_to_2500_nm": 40}, "ground_state": {"method": "r²SCAN", "program": "dft", "energy_above_hull_meV_per_atom": 63, "magnetic_order": "none"}, "notes_on_the_results": {"notes": ["The free electrons' plasma energy is 5.06 eV (5.3 across c and 4.5 along c). The plasmon is given for light polarised across c, where the crystal conducts best. That polarisation's ε₁ first rises through zero at 2.37 eV, but with an ε₂ of 12 that is too damped to count as a plasmon. The lowest zero that is sharp, or has little loss, is the plasmon at 10.76 eV. By axis, the lowest plasmons are: none under 8 eV (a zero at 2.37 eV is too damped) across c and 7.79 eV along c.", "For light polarised across c, the ε₂ of the transitions between bands is already over 1 at 0.3 eV, the lowest energy that is looked at, so no onset is given. A clear window, in which it stays under 1 just above the plasmon, is looked for only where the plasmon lies under 5 eV.", "At 633 nm, by axis, ε is −4.9 + 11i across c and −11 + 18i along c. Depending on the polarisation, it reflects 55% across c and 66% along c, a contrast of 11 points.", "The absorption of a small sphere of it in water has no strong, clear peak between 0.5 and 5 eV, but rises to 113 μm² per μm³ by 5 eV. The sphere's plasmon needs ε₁ near −3.5 and a small ε₂.", "From 7.80 eV to 8 eV, the highest that is looked at, ε₁ is negative for one polarisation and positive for another, and that is the widest of several such stretches. But to count as hyperbolic it has to be larger in size than ε₂ in both, and no such range is 0.05 eV wide. Within that stretch it comes nearest at 7.92 eV, where ε is −0.32 + 2.0i across c and 0.14 + 2.2i along c."]}, "run_times": {"this_property": ["r²SCAN single point with independent-particle optics (8 atoms, 392 k-points, 125 bands, k·p interpolation between the k-points): 94 s on 4 vCPUs (AMD EPYC)."]}}